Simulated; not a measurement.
{"formula": "Ca6Bi3As", "space_group": "P2_1/c", "property": "Bader charges", "method": {"name": "r²SCAN+rVV10, with Bader's analysis of the density", "program": "our DFT code", "known_error": "In our tests on over 100 crystals, our DFT code's and VASP's mean charges of an element differed by 0.01 e in the median, and by about 0.3 e at most, in perchlorates, where our DFT code's match a calculation with all the electrons."}, "notes": ["A Bader charge is not an oxidation state: in a salt it's usually smaller, and in an alloy it also counts how the atoms share the space.", "Our own script averages the atoms' charges, and gives any maximum of the density on a bond between two like atoms of a non-metal or metalloid to those atoms.", "The values leave out spin–orbit coupling.", "The remaining notes are on the crystal's structure and ground state.", "The ground state's two gaps alone don't show whether spin–orbit coupling has inverted the bands.", "Without spin–orbit coupling, the gap in r²SCAN+rVV10 of a compound of Pb, Bi or Po can be far wider than the real one, as it is in PbTe and Bi₂Te₃.", "With spin–orbit coupling a gap in r²SCAN+rVV10 is usually too narrow, unless the bands are inverted, so it needn't be nearer the real one than the gap without."], "values": {"mean_charges_e": {"Ca": 1.4, "Bi": -2.08, "As": -2.16}, "mean_basin_volumes_Å3": {"Ca": 17.1, "Bi": 64.6, "As": 48.2}}, "structure": {"cell": {"a": 7.702, "b": 8.219, "c": 13.266, "beta": 124.88}, "sites": [["Ca", "4e", 0.1333, 0.1802, 0.4385], ["Ca", "4e", 0.2488, 0.7022, 0.4267], ["Ca", "4e", 0.4003, 0.07, 0.2593], ["Bi", "2a", 0, 0, 0], ["Bi", "4e", 0.2228, 0.0755, 0.7468], ["As", "2d", 0.5, 0, 0.5]], "relaxed_in": "r²SCAN+rVV10", "starting_structure": "a calculated one from the Alexandria database"}, "ground_state": {"method": "r²SCAN+rVV10", "program": "our DFT code", "energy_above_hull_meV_per_atom": 63, "magnetic_order": "none"}, "run_times": {"this_property": ["Our DFT code, r²SCAN+rVV10 single point with Bader charges (20 atoms, 60 k-points): 27 s on 16 vCPUs (AMD EPYC)."]}}